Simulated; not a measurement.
{"step": "NiCl2* + SiI3* → NiCl* + SiClI3*", "face": "δ-Ni₂Si(100)", "about": "Part of a network of reactions for the thermal atomic layer deposition of Ni2Si on itself. The slab was cut from the crystal at rev-vdW-DF2's lattice (a = 5.016, b = 3.715, c = 7.040 Å), and is 6.9 Å thick, with its lowest 44% of atoms held and Ni outermost. In rev-vdW-DF2 it had the lowest surface energy, by only 1 to 3%, of 57 endings of 9 low-index faces that aren't polar, each in its smallest cell, at chemical potentials midway between those of the film's equilibria with its two neighbouring solids. In rev-vdW-DF2's tests of this slab with Cl, CO and an adatom, a finer k-mesh than the energies' moved an energy of adsorption by up to 0.007 eV (0.5%), a wider cell (where the site was the same) by 0.009 eV (0.7%), and more held layers by 0.07 eV (5.0%), where the percentages are of those energies' mean size. The film is taken to be this form of the crystal, though it may grow in another, or be amorphous.", "method": "Plane-wave PAW DFT in our DFT code. rev-vdW-DF2 made the structures and vibrations, from starts that learned potentials proposed, and r²SCAN+rVV10, optB88-vdW and RPBE are single points on those structures. optB88-vdW is close kin to rev-vdW-DF2, so their agreement shows little, and RPBE has no dispersion, so it binds large fragments too weakly. A star marks what is adsorbed. Each fragment is alone in its cell on a clean face, where a film that grows is crowded and rough. Energies are electronic, with no zero-point energy unless they say so. The slab is Ni48Si24, with its lowest 32 atoms held, in a cell of 1.05 nm² by 25 Å, with a dipole correction. Its k-mesh is 2×2 shifted for structures and 3×3 for energies, which are extrapolated from a Gaussian smearing of 0.2 eV. Each energy had a search for lower electronic states. rev-vdW-DF2's also tested for a magnet, and the other methods have spin only where it found one. Wavenumbers are with the slab held still, so by the reduced mass the stretch of a bond to one of its atoms is too low, by up to about half where that atom is much the lighter. Reactants and products are each at their lowest found, and apart, from runs that aren't among those timed here. For a metal complex that any cycle doses, a whole silane, H2, O2, O3 and N2O, that is only among the forms in which it lands from the gas. Atoms count as bonded within 1.22 times the sum of their covalent radii plus 0.1 Å, and hollows of different stacking aren't told apart.", "search": "The learned potential PET-MAD began 18 scans and 40 guesses with the bonds half made, and refined the lowest, which it also tried at 24 other places. Another learned potential climbed from 32 copies of the lowest tops. DFT tried 1 of the lowest paths, and a lower one may exist. Moves between sites and conformers are taken to be faster than the step. One calculator jumped between all these structures, which is the likely cause of any warning on its trajectory's energy.", "known_errors": ["Against 15 barriers of small molecules on Ru, Rh, Ir and NiAl, derived from measurements (three are those of functionals that match molecular beams, one of them RPBE), the mean absolute error was 0.41 eV (46% of the mean size) in rev-vdW-DF2, 0.50 (55%) in r²SCAN+rVV10, 0.35 (39%) in optB88-vdW and 0.16 (18%) in RPBE. On average rev-vdW-DF2 put the 7 from the gas 0.56 eV (77%) too low, the 5 splittings on the surface 0.29 eV (31%) too low and the 3 recombinations 0.28 eV (22%) too high. In rev-vdW-DF2, 29 differences between them of over 0.2 eV (0.87 on average) were 58% off, and 86% had the right sign. So rev-vdW-DF2 missed our pass mark (0.2 eV and 25%, with differences under 50% off and 85% right in sign). RPBE met it. Trends between faces are barely tested. No measured case had a halogen, a precursor or a large ligand, or was on Mo or a silicide.", "In all 26 whole reactions that were checked against tabulated enthalpies (of metal halides, carbonyls and RuO₄), all four methods put the way from the gaseous precursor to the film too far uphill, by a mean 1.6 to 1.9 eV a molecule (47% to 57% of the mean size). Their spread doesn't show this error, and how it's shared among the steps is unknown.", "A random 162 steps were searched again on PET-MAD alone, about three times as hard and from another seed. In rev-vdW-DF2 its top was over 0.1 eV lower (about 14% of a typical barrier) in 24, and that much higher in 11. Only 10 of the lower ones were converged saddles that lead to the products, and those were at most 0.5 eV lower.", "As a test of the program alone, VASP made r²SCAN+rVV10 single points on the same structures for 1099 steps of smaller fragments without spin. Its barriers differed from our DFT code's by a mean 0.004 eV (0.6% of their mean size), and by at most 0.03."], "outcome": "On the lowest proposed path DFT couldn't converge this step's saddle, so the barrier is only an estimate, which may be too high or too low. The top is no stationary point: DFT relaxed it with its reacting coordinates held where PET-MAD's path was highest, and with springs on any other bond within the adsorbate that was about to part. ", "reaction_energy_eV": {"rev-vdW-DF2": 1.29, "r²SCAN+rVV10": 1.35, "optB88-vdW": 1.19, "RPBE": 1.16, "range": "0.19 eV, 15% of their mean size (0.16 eV without RPBE)", "signs": "agree"}, "in_rev-vdW-DF2": {"apart": {"NiCl2*": "Ni to 2 Ni and 2 Si; Cl to 1 Ni; Cl to 2 Ni", "SiI3*": "I to 1 Ni; Si to 2 Ni; I to 2 Ni", "NiCl*": "Ni to 2 Ni and 2 Si; Cl to 2 Ni", "SiClI3*": "I to 1 Ni (×2)"}, "at_the_top": {"bonds_to_the_slab_Å": {"Ni1–Si(s)": [2.32, 2.43], "Ni1–Ni(s)": [2.59, 2.66, 2.7], "Cl2–Ni(s)": [2.28], "Cl3–Ni(s)": [2.26], "Si5–Ni(s)": [2.19], "Si5–Si(s)": [2.68], "I6–Ni(s)": [2.54], "I6–Si(s)": [3.01], "I7–Ni(s)": [2.53, 2.63]}, "own_bonds_Å": {"Ni1–Cl2": 2.3, "Ni1–Cl3": 2.45, "Ni1–Si5": 2.47, "I4–Si5": 2.48, "Si5–I6": 3.01, "Si5–I7": 3.01}, "bader_charge_e": -0.74, "bader_charges_e": {"Ni1": 0.17, "Cl2": -0.49, "Cl3": -0.5, "I4": -0.33, "Si5": 0.82, "I6": -0.24, "I7": -0.16}, "work_function_eV": {"clean": 4.95, "with_it": 5.1}, "d_band_centre_of_the_bonded_atoms_when_clean_eV": -1.55, "largest_move_of_a_slab_atom_Å": 0.48, "structure_Å": "Ni1 0.00 0.00 0.65; Cl2 -0.71 -1.83 1.85; Cl3 0.07 2.05 1.99; I4 1.84 -0.44 4.24; Si5 2.17 -0.31 1.78; I6 4.36 -2.35 2.07; I7 4.17 1.92 2.05; Ni(s) -0.62 -0.63 -1.86; Ni(s) 1.06 1.22 -1.37; Si(s) 1.58 -0.97 -0.74; Si(s) -1.17 1.62 -0.73; Ni(s) -0.06 -2.56 -0.21; Ni(s) 0.39 3.19 0.07; Ni(s) 3.13 0.69 0.10; Si(s) 4.20 -3.50 -0.70; Ni(s) 5.74 -1.89 -0.01; Ni(s) 4.82 2.52 -0.43"}}, "notes": ["SiClI3* is taken as it lands from the gas, with no full bond from its Si to the slab. A form with one may be much lower, and may be the one in which it lands on another face.", "Past the top further bonds part, to give Ni(SiClI)Cl* + 2 I*, so the path doesn't end at the equation's products, and any backward rate follows only from detailed balance. ", "In rev-vdW-DF2, r²SCAN+rVV10, optB88-vdW the top lies below the reactants or the products, so the barrier is only the rise to the higher of those."], "run_times": ["a search for a fragment's poses with the learned potential PET-MAD (75 atoms): 474 s on 16 vCPUs (AMD EPYC).", "a search for a step's saddles with the learned potential PET-MAD (79 atoms): 2,291 s on 16 vCPUs (Intel Xeon).", "rev-vdW-DF2 search for a saddle and its ends in our DFT code, with the learned potential PET-MAD choosing the steps, 2 runs (79 atoms): 710 to 2,265 s each on 16 vCPUs (Intel Xeon).", "rev-vdW-DF2 relaxation of a slab in our DFT code (72 atoms): 23 s on 16 vCPUs (AMD EPYC).", "rev-vdW-DF2 single point on a slab in our DFT code, with a search for lower electronic states, 3 runs (72 to 79 atoms): 17 to 360 s each on 16 vCPUs (AMD EPYC, Intel Xeon).", "r²SCAN+rVV10 single point on a slab in our DFT code, with a search for lower electronic states, 2 runs (72 to 79 atoms): 100 to 144 s each on 16 vCPUs (AMD EPYC).", "optB88-vdW single point on a slab in our DFT code, with a search for lower electronic states, 2 runs (72 to 79 atoms): 37 to 73 s each on 16 vCPUs (AMD EPYC).", "RPBE single point on a slab in our DFT code, with a search for lower electronic states, 2 runs (72 to 79 atoms): 30 to 44 s each on 16 vCPUs (AMD EPYC).", "searches for saddles and their ends with a learned potential, and not DFT (79 atoms): 29 s on one shared H100.", "rev-vdW-DF2 force constants of an adsorbate by finite differences in our DFT code, 2 runs (79 atoms): 238 to 984 s each on 16 vCPUs (AMD EPYC, Intel Xeon)."]}